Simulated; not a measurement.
{"formula": "Dy2Hf2Mo7O28", "space_group": "C2/c", "property": "refractive index and optical absorption", "method": {"name": "r²SCAN by independent particles, moved to HSE06's gap, without excitons, local fields, phonons or spin–orbit coupling", "program": "our DFT code", "known_error": "We have no test with 4f electrons held in the core, and in our tests on 54 other crystals with direct gaps over 1.2 eV, it missed the refractive index measured below the gap by 3% on average."}, "notes": ["The 4f electrons of Dy are held in the core, so every transition from or to them is missing, and the real crystal can absorb light below these onsets.", "The onsets share the error of HSE06's gap. In our tests on 35 oxides of early transition metals to which it gave over 4 eV, HSE06's gap was always wider than the measured one, mostly an edge of absorption, by 1.0 eV on average.", "Coordinates of k are in the reciprocal axes of the conventional cell.", "The remaining notes are on the crystal's structure and ground state.", "Dy is calculated as trivalent, with its 4f electrons held in the core, so their moment and levels are left out. Its PAW file is pslibrary's, regenerated with an added f projector that was set by agreement with VASP.", "The gap in r²SCAN is usually too narrow, but the 4f levels that are left out, above all Pr's and Tb's, can really lie inside a wide gap, and make the real one narrower still.", "The ground state's values with spin–orbit coupling are our DFT code's without it, plus the changes that VASP finds in r²SCAN, since our DFT code can't add it with our PAW files that hold 4f electrons in the core."], "values": {"refractive_index_at_long_wavelengths": 1.93, "electronic_permittivity": 3.72, "refractive_index_at_589_nm": 1.98, "refractive_index_at_589_nm_by_polarisation": {"at 13° from c": 1.97, "along b": 1.98, "at 10° from a": 1.99}, "birefringence_at_long_wavelengths": 0.019, "birefringence_at_589_nm": 0.02, "abbe_number": 28, "onset_of_direct_absorption_at_1_per_μm_eV": 5.11, "onset_above_band_gap_eV": 0.44, "onset_of_direct_absorption_at_10_per_μm_eV": 5.41, "direct_absorption_at_589_nm_per_μm": 0, "efficiency_of_an_ideal_solar_cell_0.5_μm_thick_by_direct_absorption_percent": 0.0}, "structure": {"cell": {"a": 20.757, "b": 9.854, "c": 13.82, "beta": 112.87}, "sites": [["Dy", "8f", 0.1369, 0.0106, 0.4348], ["Hf", "8f", 0.1156, 0.4649, 0.6852], ["Mo", "4e", 0, 0.2917, 0.25], ["Mo", "8f", 0.0605, 0.131, 0.6463], ["Mo", "8f", 0.1594, 0.3837, 0.9769], ["Mo", "8f", 0.2435, 0.2614, 0.3286], ["O", "8f", 0.0202, 0.0522, 0.8927], ["O", "8f", 0.0415, 0.3955, 0.184], ["O", "8f", 0.0451, 0.3131, 0.6244], ["O", "8f", 0.0621, 0.1919, 0.3437], ["O", "8f", 0.1065, 0.1011, 0.7803], ["O", "8f", 0.1075, 0.0626, 0.5764], ["O", "8f", 0.1164, 0.4902, 0.0399], ["O", "8f", 0.1276, 0.4268, 0.8403], ["O", "8f", 0.1435, 0.2139, 0.9948], ["O", "8f", 0.1874, 0.1355, 0.335], ["O", "8f", 0.1944, 0.3884, 0.2365], ["O", "8f", 0.1911, 0.3146, 0.7097], ["O", "8f", 0.2178, 0.1635, 0.5487], ["O", "8f", 0.2485, 0.4146, 0.0317]], "relaxed_in": "r²SCAN", "starting_structure": "a measured one from the Crystallography Open Database"}, "ground_state": {"method": "r²SCAN", "program": "our DFT code", "energy_above_hull_meV_per_atom": 0, "magnetic_order_without_4f_moments": "none"}, "notes_on_the_results": {"notes": ["Every transition is moved up by 1.05 eV, which makes the least direct gap 4.71 eV, as in HSE06. The band gap in HSE06 is 4.68 eV, and without phonons nothing is absorbed between the two.", "The transition across r²SCAN's least direct gap, at a point near k = (0.78, 0.3, −0.29), is forbidden or nearly so: its Kane energy 2|p|²/m is under 0.01 eV. The first transition at that point whose mean Kane energy is 1 eV or more lies 1.00 eV higher.", "Direct absorption that is under 1 per μm, but can still matter in a thick piece, begins at the least direct gap of 4.71 eV.", "The polarisations' onsets lie close together: their spread, from where one reaches 1 per μm to where all do, is 0.06 eV.", "Up to 12 eV, the mean ε₂, smoothed by 0.1 eV, has peaks of 7.6 at 6.2 eV, 4.3 at 8.0 eV and 4.1 at 9.3 eV."]}, "run_times": {"this_property": ["Our DFT code, HSE06 single point with band energies (78 atoms, 4 k-points, bands at 5 k-points): 23 min on 32 vCPUs (Intel Xeon).", "Our DFT code, r²SCAN single point with independent-particle optics (78 atoms, 15 k-points, 711 bands, k·p interpolation between the k-points): 5.8 min on 16 vCPUs (Intel Xeon).", "Our DFT code, r²SCAN single point with independent-particle optics (78 atoms, 15 k-points, 1 k-point for the optics, 253 empty bands): 1.8 min on 16 vCPUs (Intel Xeon).", "Together these used 14 vCPU-hours."]}}